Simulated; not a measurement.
{"formula": "CeGaO3", "space_group": "Pnma", "property": "band gap and magnetic moments under pressure", "method": {"name": "r²SCAN+U (U = 1 eV on Ce), from cells of slightly less and more volume with the shape and atoms relaxed, at 0 K", "program": "dft", "known_error": "In our tests of r²SCAN on nine mostly stiff crystals without moments, the gap's dE/d ln V was on average 1.0 eV from the measured one and its dE/dP 7 meV per GPa, though a soft crystal's error per GPa can be many times that, and those tests say nothing of a magnet's slopes."}, "notes": ["The remaining notes are on the crystal's structure and ground state.", "In our tests on UO₂, CeO₂ and CeF₃, the gap in r²SCAN+U was about 1 to 3 eV too narrow (against the measured gaps in Chen and Kaltsoyannis, J. Phys. Chem. C 126, 11426, 2022; Lukens et al., Chemical Science, 2023; and Itoh et al., Journal of Luminescence, 2009).", "r²SCAN+U can choose the wrong magnetic order, or give one to a crystal that really has none."], "caution": "Some of these results are doubtful; see the notes after them.", "structure": {"cell": {"a": 5.516, "b": 7.771, "c": 5.463}, "sites": [["Ce", "4c", 0.0296, 0.25, 0.4934], ["Ga", "4a", 0, 0, 0], ["O", "4c", 0.4863, 0.25, 0.5736], ["O", "8d", 0.2156, 0.539, 0.7154]], "relaxed_in": "r²SCAN+U (U = 1 eV on Ce)", "starting_structure": "a calculated one from the Open Quantum Materials Database"}, "values": {"gap_slope_with_pressure_meV_per_GPa": null, "gap_slope_with_log_volume_eV": null, "least_direct_gap_slope_with_log_volume_eV": null, "log_moment_slope_with_log_volume": 0.05, "hydrostatic_bulk_modulus_GPa": 182}, "ground_state": {"method": "r²SCAN+U", "program": "dft", "energy_above_hull_meV_per_atom": 0, "band_gap_eV": 1.79, "magnetic_order": "ferromagnetic", "kind_of_order_is_decided_in_this_method": false}, "notes_on_the_results": {"notes": ["With 2% less and more volume (steps of 0.02 in ln V), and the shape and atoms relaxed, in the same magnetic order, the pressure changes by +3.81 and −3.47 GPa, which is a bulk modulus of 182 GPa. Each 1% of volume changes a by 0.41%, b by 0.33% and c by 0.26%.", "The r²SCAN+U gap changes by −7 meV when squeezed and by −117 meV when stretched. Those make no single slope. The squeezed side alone gives a dE/d ln V of 0.35 eV and the stretched side −5.85, and neither counts as a result.", "The least direct gap changes by −17 meV when squeezed and by −133 meV when stretched. Those make no single slope. The squeezed side alone gives a dE/d ln V of 0.85 eV and the stretched side −6.66, and neither counts as a result.", "The integral of the spin density's size, which is 0.22 μB per atom, changes by −0.09% when squeezed and by +0.11% when stretched, so d ln m/d ln V is 0.05. The net moment doesn't change.", "The remaining notes are on the crystal's structure and ground state.", "The magnetic order is undecided, since the lowest states are too close to rank with confidence."]}, "run_times": {"this_property": ["r²SCAN+U relaxation in a fixed cell, 6 runs (20 atoms, 180 k-points, spin-polarised): from 85 s (3 steps) to 5.8 min (5 steps) on 16 vCPUs, summing to 20 min.", "r²SCAN+U single point with band energies, 3 runs (20 atoms, 180 k-points, spin-polarised): from 67 s (bands at 42 k-points) to 1.9 min (bands at 56 k-points) on 16 vCPUs (Intel Xeon), summing to 4.7 min.", "Together these used 6.6 vCPU-hours."]}}